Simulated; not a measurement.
{"formula": "MnGa2Se4", "space_group": "I-4", "property": "surface energy and band edges", "of": {"face": "(1 1 0)", "terminations": ["MnGaSe2, with GaSe2 at 2.01 Å beneath it as cut", "GaSe2, with MnGaSe2 at 2.01 Å beneath it as cut"]}, "method": {"name": "r²SCAN on a slab", "program": "dft"}, "notes": ["The cut breaks 4.6 Ga–Se (2.42 Å) and 2.3 Mn–Se (2.54 Å) bonds per nm², for the two new faces together.", "The slab's two sides differ, so its energy and stress are their means, and any pair of numbers is in the order of the terminations.", "The slab is bare and stoichiometric. A learned potential (PET-OMat) chose its cut.", "The remaining notes are on the crystal's structure and ground state.", "r²SCAN can choose the wrong magnetic order, or give one to a crystal that really has none."], "caution": "Some of these results are doubtful; see the notes after them.", "structure": {"cell": {"a": 5.699, "c": 10.851}, "sites": [["Mn", "2a", 0, 0, 0], ["Ga", "2b", 0, 0, 0.5], ["Ga", "2c", 0, 0.5, 0.25], ["Se", "8g", 0.2345, 0.2468, 0.6335]], "relaxed_in": "r²SCAN", "starting_structure": "a measured one from the Crystallography Open Database", "slab": {"atoms": 70, "thickness_A": 20.1, "surface_cell": {"a": 6.76, "b": 13.25, "gamma": 77.6}}}, "values": {"mean_surface_energy_J_per_m2": null, "ionisation_energy_eV": null, "electron_affinity_eV": null}, "ground_state": {"method": "r²SCAN", "program": "dft", "energy_above_hull_meV_per_atom": 0, "magnetic_order": "antiferromagnetic"}, "notes_on_the_results": {"notes": ["As cut, the slab has an electric field inside, from a polar cut or from charge that passes between its sides, and it wasn't relaxed. Another termination of this face needn't have one. Such a field tilts a slab's levels, and makes its energy depend on its thickness. So its figures are unreliable, and none is given as a value.", "The remaining notes are on the crystal's structure and ground state.", "Without a U, the gap in r²SCAN of a compound with moments on an open d shell can be several times too narrow."], "on_the_method": {"known_error": "None applies, since it gives no value."}}, "run_times": {"this_property": ["The learned potential PET-OMat, first guess at the structure, which DFT may not use (14 atoms): 7 s on 4 vCPUs (Intel Xeon).", "The learned potential PET-OMat, screening and relaxations of candidate slabs, 5 runs (at most 96 atoms): from 73 s (1 face) to 3.9 min (13 faces) on 16 vCPUs, summing to 9.2 min.", "r²SCAN single point, 24 runs (spin-polarised): from 17 s (14 atoms, 32 k-points) to 12 min (70 atoms, 40 k-points, cell with vacuum) on 16 vCPUs (AMD EPYC), summing to 78 min.", "r²SCAN relaxation in a fixed cell, 4 runs (4 k-points, spin-polarised, cell with vacuum): from 69 s (56 atoms, 5 steps) to 12 min (84 atoms, 9 steps) on 16 vCPUs, summing to 18 min.", "r²SCAN single point with band energies, 2 runs (84 atoms, bands at 14 k-points, spin-polarised, cell with vacuum): 6.8 min (4 k-points) and 11 min (9 k-points) on 16 vCPUs (AMD EPYC).", "r²SCAN single point with band energies (14 atoms, 24 k-points, bands at 1 k-point, spin-polarised): 31 s on 4 vCPUs (AMD EPYC).", "HSE06 single point with band energies (14 atoms, 24 k-points, bands at 6 k-points, spin-polarised): 2.3 min on 16 vCPUs (AMD EPYC).", "HSE06 single point, 2 runs (56 atoms, spin-polarised, cell with vacuum): 83 min (2 k-points) and 4.6 h (4 k-points) on 32 vCPUs (Intel Xeon).", "Together these used 225 vCPU-hours.", "These runs were for 7 cuts of its faces together."]}}